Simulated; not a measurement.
{"formula": "CaSi2B2O8", "space_group": "Pnma", "property": "pair of antisites", "of": {"defect": "B and Si on each other's sites", "charge": 0}, "method": {"name": "r²SCAN supercell, relaxed in a fixed cell", "program": "dft", "known_error": "It wasn't checked against measurement; in our tests larger cells changed it by up to 0.52 eV, and may change it by more where the two atoms aren't neighbours or leave their sites."}, "notes": ["Two nearby atoms of unlike elements, from among B, Ca and Si, were exchanged in a supercell of 104 atoms that repeats every 11.2 Å, and all atoms were relaxed in the fixed cell.", "Only the neutral defect was calculated, though in a crystal with a gap a charged one may cost less.", "The remaining notes are on the crystal's structure and ground state.", "The gap in r²SCAN is typically 20 to 30% too narrow, by our tests."], "structure": {"cell": {"a": 8.038, "b": 7.734, "c": 8.773}, "sites": [["Ca", "4c", 0.1146, 0.25, 0.0769], ["Si", "8d", 0.0531, 0.0556, 0.6925], ["B", "8d", 0.2418, 0.0794, 0.4195], ["O", "4c", 0.3168, 0.25, 0.4288], ["O", "4c", 0.4859, 0.25, 0.8366], ["O", "8d", 0.1009, 0.0786, 0.3142], ["O", "8d", 0.126, 0.0423, 0.865], ["O", "8d", 0.1935, 0.0035, 0.5681]], "relaxed_in": "r²SCAN", "starting_structure": "a measured one from the Crystallography Open Database"}, "values": {"energy_to_exchange_two_nearby_atoms_eV": 0.76}, "ground_state": {"method": "r²SCAN", "program": "dft", "energy_above_hull_meV_per_atom": 0, "magnetic_order": "none"}, "notes_on_the_results": {"notes": ["The cheapest pair is B–Si (2.84 Å), whose exchange takes 0.76 eV.", "The mean distance to the atoms that were nearest to each site goes from 1.47 to 1.62 Å with Si on B's site (4 O) and from 1.62 to 1.48 Å with B on Si's site (4 O).", "The crystal's gap in r²SCAN is 6.48 eV, and the swap leaves no level deep in it, and no free electrons or holes. Its filled levels lie up to about 0.3 eV above the valence band.", "A learned potential (PET-OMat) gave DFT its first guesses, and found no other low minimum by pushing the atoms around this pair, leaving aside any in which it goes back. Also relaxed: B–Si (2.77 Å), 0.04 eV higher; B–Si (2.79 Å), 0.12 eV higher; B–Ca (3.12 Å), 6.87 eV higher; Ca–Si (3.39 Å), 7.31 eV higher. Further pairs were relaxed only with that potential, which puts B–Ca (3.27 Å), B–Ca (3.44 Å), Ca–Si (3.71 Å) and Ca–Si (3.73 Å) higher, though it can misrank them."]}, "run_times": {"this_property": ["The learned potential PET-OMat, relaxations of a supercell with an antisite pair (104 atoms, 9 defect positions): 2.6 min on 16 vCPUs (Intel Xeon).", "r²SCAN relaxation in a fixed cell, 4 runs (104 atoms, 2×2×2 k-mesh): from 24 s (5 steps) to 78 s (17 steps) on 16 vCPUs, summing to 3.8 min.", "r²SCAN relaxation in a fixed cell, 2 runs (104 atoms, 2×2×2 k-mesh, 5 steps): 4 s each on one H100 GPU.", "r²SCAN single point, 6 runs (104 atoms): from 4 s to 4 s (both of those: 2×2×2 k-mesh, spin-polarised) on one H100 GPU, summing to 23 s.", "r²SCAN single point, 7 runs (104 atoms): from 31 s (2×2×2 k-mesh, spin-polarised) to 72 s (16 k-points) on 16 vCPUs (AMD EPYC), summing to 6.1 min.", "r²SCAN single point, 2 runs (52 atoms): 28 s (32 k-points) and 31 s (16 k-points) on 4 vCPUs (Intel Xeon).", "Together these used 3.4 vCPU-hours and 30 s of an H100.", "Its runs, timed or not, include those on the perfect crystal."]}}